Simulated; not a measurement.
{"property": "hyperfine couplings of a paramagnetic defect, as ESR and ENDOR would see them", "host": "silicon", "formula": "Si", "defect": "Se on a site of Si next to a vacancy of Si", "symbol": "Se_Si–v_Si", "charge": 0, "spin_S": "1", "method": "Every coupling is calculated by DFT, and not measured, in the plane-wave PAW program VASP 6.6.1 (a patched build), with the tensors as in Szász, Hornos, Marsman and Gali (Phys. Rev. B 88, 075202). Each is under its method's name: the screened hybrid HSE06; DD-PBE0, an unscreened hybrid with a share of 1/ε∞ = 0.089 of exact exchange (with ε∞ from HSE06 in our DFT code); the meta-GGA r²SCAN; or the GGA PBEsol. With less exact exchange a trapped carrier tends to spread further. The cell has 216 sites, on r²SCAN's lattice from our DFT code, with the Γ point alone, a cutoff of 280 eV and the PAW files Se_GW and Si_GW. The starting structure and the spin came from an earlier search over sites, shapes and spins, in r²SCAN and HSE06 in our DFT code. HSE06 relaxed it at that spin, aiming at forces under 0.05 eV/Å. Each method was then made self-consistent at that one structure and spin, from HSE06's orbitals. To show the one k-point's error, which is probably smaller in the hybrids, PBEsol was also run on a 2×2×2 Monkhorst–Pack mesh. It leaves out the frozen core's polarisation at Se and Si. The calculation is scalar-relativistic, with no spin–orbit coupling, and so has no g shift and no orbital term. It has no vibrations either. Nuclear spins, moments and abundances are from EasySpin's table, after Stone (IAEA INDC(NDS)-0658 and 0650).", "lab_check": "For nuclei other than transition-metal guests' own, the method passed its check against 73 measured couplings of 45 centres: HSE06's median error in a coupling's size was 7%, with 65 within 30%. DD-PBE0's was 7%, r²SCAN's 10% and PBEsol's 19%. HSE06's median error in 16 measured quadrupole couplings' sizes was 8%, and 58 of 71 centres had the point group of their source's model. Signs weren't checked, and many of the measured values were read from abstracts or from others' tables. Another 8 measured centres have no finished calculation.", "known_error": "In tests in HSE06 on a few centres, the largest coupling of the atom with the most spin changed by up to 7% in a cell twice as large (5 centres, in SiC, AlN, Si₃N₄ and HfO₂), by up to 3% with a higher cutoff and finer grids (9 centres), and by under 1% when relaxed further (10). In the first two of those tests, weaker couplings changed by up to 11% and 6%. All of those were at the Γ point. For five more centres in smaller cells of InGaZnO₄, In₂O₃ and ZnO, three of them at a mean-value point, the higher cutoff and finer grids changed none by over 4%. In narrower gaps the spin reaches further, and the errors are larger: for Se⁺ in Si, in PBEsol, 512 sites on a mesh changed the nearest Si's coupling by about 20%, and a weaker one by over a factor of two. Each PAW file was tested on a few small radicals or free ions, against all-electron X2C in PySCF in the same functional, with the coupling's operator by our own code. Each isotope below has VASP's error in a for the worst test with s-like spin, and for the worst with pure p or d spin, whose a comes from polarisation alone, where there was such a test. Those errors are percentages of the all-electron HSE06 value, and a positive one lies on the side away from zero. With p or d spin, much of r²SCAN's and PBEsol's difference from HSE06 in a is this error in the core's treatment, so b and the atoms' spins compare the functionals more fairly. The field gradients weren't tested in that way. Quadrupole couplings of B, Zn, Ga, Ge and In may be somewhat off. Searching 61 defects again, with three times the random moves, found a lower state at 7 of their 183 stable charges (4%).", "definitions": "Couplings are for H = S·A·I, with the state's whole spin S, and include the sign of the isotope's magnetic moment. The isotropic part a is the contact term. The axial part b is half of the dipolar principal value of largest size, so an axial tensor has a + 2b along its axis and a − b across it. At g = 2, 28.0 MHz splits a line by 1 mT. Vzz is the electric field gradient's principal value of largest size, and η is |Vxx − Vyy|/|Vzz|. In the methods other than HSE06, b and Vzz are from the principal values whose axes lie nearest to HSE06's. An atom's spin is the net spin, in electrons, of all the space that is nearer to it than to any other atom, so a vacancy's is shared among its neighbours. The parts by angular momentum are those within its PAW sphere, which misses much of a diffuse orbital and can take in some of a neighbour's. Places are in Å from the defect's middle. They and the axes are in the Cartesian frame of the primitive cell below. A small v is a vacancy.", "notes": ["Another state, with S = 0, was relaxed too, and in HSE06 lies 0.06 eV above this one, which is too close to tell which is the ground state."], "structure_in_HSE06": {"in_words": "One Se lies on a 4-fold site of Si, with 3 Si at 2.43 Å. A 4-fold site of Si is empty, 2.33 Å from the Se.", "atoms_as_element_x_y_z_spin": ["Se -0.67 -0.67 0.67 0.02", "Si 1.95 -0.52 -1.95 0.38", "Si -0.52 1.95 -1.95 0.38", "Si 1.95 1.95 0.52 0.38", "Si -2.10 -2.10 -0.67 0.00", "Si -2.10 0.67 2.10 0.00", "Si 0.67 -2.10 2.10 0.00"]}, "spin_on_all_atoms_by_element": {"HSE06": {"Se": 0.02, "Si": 1.98}, "DD-PBE0": {"Se": 0.02, "Si": 1.98}, "r²SCAN": {"Se": 0.02, "Si": 1.98}, "PBEsol": {"Se": 0.02, "Si": 1.98}, "PBEsol on the mesh": {"Se": 0.02, "Si": 1.98}}, "isotopes": {"⁷⁷Se": {"I": "1/2", "γ/2π_MHz/T": 8.157, "natural_abundance_percent": 7.63, "tests_on_radicals": {"with s-like spin": {"all_electron_a_in_HSE06_MHz": 1098, "VASP's_error_percent": {"HSE06": 2, "r²SCAN": -3, "PBEsol": 5}}, "with pure p spin": {"all_electron_a_in_HSE06_MHz": -26.3, "VASP's_error_percent": {"HSE06": 36, "r²SCAN": 220, "PBEsol": -86}}, "VASP's_error_in_b_in_HSE06_percent": 2}}, "²⁹Si": {"I": "1/2", "γ/2π_MHz/T": -8.465, "natural_abundance_percent": 4.6832, "tests_on_radicals": {"with s-like spin": {"all_electron_a_in_HSE06_MHz": -416, "VASP's_error_percent": {"HSE06": 1, "r²SCAN": -5, "PBEsol": 2}}, "with pure p spin": {"all_electron_a_in_HSE06_MHz": -145, "VASP's_error_percent": {"HSE06": 3, "r²SCAN": -15, "PBEsol": 8}}, "VASP's_error_in_b_in_HSE06_percent": -1}}}, "about_the_shells": "No symmetry was imposed on the runs. The approximate point group has those of the crystal's operations that keep the nearby atoms within 0.07 Å (0.2 Å in a flexible network, if its bonds match), and the main spins and their couplings within 15%, in HSE06 or on a mesh if one was run. Spins and tensors are averaged over it, since the supercell and its k-point often have less symmetry than the defect. Where they split like nuclei by more than that, the group found is too low. A shell is the nuclei of one element that lie about as far from the defect's middle and whose principal values match within about 5% of the largest, by symmetry or by chance. Its values are their mean, and its place, neighbours and axis are those of one of them. Only the defect's own atoms, those with the most spin and the most strongly coupled are given, and none that lies nearly as close to the defect's image in the next cell. The values are for one frozen structure, whose spin can be gathered on fewer atoms than ESR finds. A real centre that hops or tunnels between like distortions shows their average, and one on another of the host's sites may differ.", "approximate_point_group": "C3v", "shells": [{"nucleus": "⁷⁷Se", "count": 1, "role": "the defect's own", "place_Å": "-0.67 -0.67 0.67", "from_the_nearest_atom_with_the_most_spin_Å": 3.71, "neighbours": "3 Si at 2.43 Å", "spin_on_each_atom": {"HSE06": 0.02, "DD-PBE0": 0.019, "r²SCAN": 0.018, "PBEsol": 0.018, "PBEsol on the mesh": 0.021}, "spin_in_its_sphere_in_HSE06": {"s": -0.002, "p": 0.002, "d": 0.002}, "isotropic_a_MHz": {"HSE06": -29.0, "DD-PBE0": -24.6, "r²SCAN": -15.8, "PBEsol": -21.8, "PBEsol on the mesh": -20.1}, "axial_b_MHz": {"HSE06": 0.54, "DD-PBE0": 0.32, "r²SCAN": 0.39, "PBEsol": -0.2, "PBEsol on the mesh": 0.32}, "principal_values_in_HSE06_MHz": [-29.6, -29.6, -28.0], "axis_of_b_in_HSE06": "0.58 0.58 -0.58"}, {"nucleus": "²⁹Si", "count": 3, "role": "the one with the most spin in HSE06", "place_Å": "-0.52 1.95 -1.95", "neighbours": "3 Si at 2.35 to 2.37 Å", "spin_on_each_atom": {"HSE06": 0.381, "DD-PBE0": 0.354, "r²SCAN": 0.372, "PBEsol": 0.307, "PBEsol on the mesh": 0.322}, "spin_in_its_sphere_in_HSE06": {"s": 0.053, "p": 0.116, "d": 0.001}, "isotropic_a_MHz": {"HSE06": -236, "DD-PBE0": -216, "r²SCAN": -242, "PBEsol": -198, "PBEsol on the mesh": -195}, "axial_b_MHz": {"HSE06": -18.4, "DD-PBE0": -16.9, "r²SCAN": -17.8, "PBEsol": -14.1, "PBEsol on the mesh": -14.8}, "principal_values_in_HSE06_MHz": [-273, -218, -217], "axis_of_b_in_HSE06": "0.58 -0.58 0.58"}, {"nucleus": "²⁹Si", "count": 6, "place_Å": "-3.38 4.73 -2.02", "from_the_nearest_atom_with_the_most_spin_Å": 3.99, "neighbours": "4 Si at 2.36 to 2.37 Å", "spin_on_each_atom": {"HSE06": 0.032, "DD-PBE0": 0.032, "r²SCAN": 0.032, "PBEsol": 0.03, "PBEsol on the mesh": 0.034}, "spin_in_its_sphere_in_HSE06": {"s": 0.003, "p": 0.012, "d": 0.001}, "isotropic_a_MHz": {"PBEsol": -9.67, "PBEsol on the mesh": -13.7}, "axial_b_MHz": {"HSE06": -2.03, "DD-PBE0": -1.99, "r²SCAN": -2.02, "PBEsol": -1.77, "PBEsol on the mesh": -1.89}, "principal_values_in_HSE06_MHz": [-16.4, -10.5, -10.2], "axis_of_b_in_HSE06": "0.58 -0.58 0.57"}, {"nucleus": "²⁹Si", "count": 6, "place_Å": "-1.97 0.71 -3.35", "from_the_nearest_atom_with_the_most_spin_Å": 2.37, "neighbours": "4 Si at 2.35 to 2.37 Å", "spin_on_each_atom": {"HSE06": 0.048, "DD-PBE0": 0.048, "r²SCAN": 0.045, "PBEsol": 0.048, "PBEsol on the mesh": 0.048}, "spin_in_its_sphere_in_HSE06": {"s": 0.003, "p": 0.011, "d": 0.003}, "isotropic_a_MHz": {"PBEsol": -8.81, "PBEsol on the mesh": -14.4}, "axial_b_MHz": {"HSE06": -2.32, "DD-PBE0": -2.32, "r²SCAN": -2.25, "PBEsol": -2.28, "PBEsol on the mesh": -2.04}, "principal_values_in_HSE06_MHz": [-16.0, -9.44, -8.56], "axis_of_b_in_HSE06": "0.61 0.53 0.59"}, {"nucleus": "²⁹Si", "count": 3, "place_Å": "-0.67 4.75 -4.74", "from_the_nearest_atom_with_the_most_spin_Å": 3.96, "neighbours": "4 Si at 2.36 Å", "spin_on_each_atom": {"HSE06": 0.024, "DD-PBE0": 0.025, "r²SCAN": 0.025, "PBEsol": 0.027, "PBEsol on the mesh": 0.026}, "spin_in_its_sphere_in_HSE06": {"s": 0.002, "p": 0.009, "d": 0.001}, "isotropic_a_MHz": {"HSE06": -10.0, "DD-PBE0": -9.83, "r²SCAN": -11.1, "PBEsol": -9.84, "PBEsol on the mesh": -10.4}, "axial_b_MHz": {"HSE06": -1.58, "DD-PBE0": -1.63, "r²SCAN": -1.62, "PBEsol": -1.59, "PBEsol on the mesh": -1.56}, "principal_values_in_HSE06_MHz": [-13.2, -8.53, -8.29], "axis_of_b_in_HSE06": "0.63 -0.55 0.55"}], "zero_field_splitting": {"about": "It's for H = D(Sz² − S(S+1)/3) + E(Sx² − Sy²), and has only the electrons' magnetic dipole interaction, in one spin-polarised determinant. That leaves out spin–orbit coupling, which matters beside heavier atoms, or where two spins share one atom or a diatomic. It isn't corrected for spin contamination, which can change it by tens of per cent. A D or an E under about 150 MHz can be wholly the supercell's, and where E is near D/3, D's sign means little. Unless symmetry makes it zero, a small E beside a large D is rough, and is given only as a bound. It missed its check against 8 measured centres in diamond, SiC and h-BN: HSE06's median error in D's size was 42%, with 6 too large, and PBEsol's was 23%.", "D_MHz": {"HSE06": 726, "DD-PBE0": 683, "r²SCAN": 597, "PBEsol": 593}, "size_of_E_MHz": {"HSE06": 0, "DD-PBE0": 0, "r²SCAN": 0, "PBEsol": 0}, "axis_in_HSE06": "0.58 0.58 -0.58"}, "agreement_between_methods": {"about": "Each is against HSE06. The overlap is 1 − Σ|s − s′|/Σ(|s| + |s′|) over all atoms, and is 1 where their spins are the same. The counts and the mean are over the shells above that have a principal value of 5 MHz or more in HSE06, and the mean is of the changes' sizes, in the principal value whose axis lies nearest to that of HSE06's largest.", "DD-PBE0": {"overlap_of_the_atoms'_spins": 0.96, "shells_with_the_same_sign_of_a": "5 of 5", "same_strongest_shell": true, "mean_change_in_the_largest_principal_value_percent": 7}, "r²SCAN": {"overlap_of_the_atoms'_spins": 0.97, "shells_with_the_same_sign_of_a": "5 of 5", "same_strongest_shell": true, "mean_change_in_the_largest_principal_value_percent": 13}, "PBEsol": {"overlap_of_the_atoms'_spins": 0.88, "shells_with_the_same_sign_of_a": "5 of 5", "same_strongest_shell": true, "mean_change_in_the_largest_principal_value_percent": 16}}, "host_crystal": {"space_group": "Fd-3m", "primitive_cell_Å": ["0.0000 2.7221 -2.7221", "-2.7221 -2.7221 0.0000", "0.0000 2.7221 2.7221"], "supercell_matrix": [[-3, -6, -3], [-3, 0, 3], [-3, 0, -3]], "nearest_image_Å": 16.3}, "run_times": ["a rough start in PBEsol or PBEsol+U, an HSE06 relaxation, and the couplings in HSE06 and then in the three other methods, and in PBEsol on a mesh, in VASP (215 atoms): 6,120 s on 32 vCPUs (AMD EPYC).", "a rough start in PBEsol or PBEsol+U and an HSE06 relaxation of the other state, in VASP (215 atoms): 2,358 s on 32 vCPUs (AMD EPYC)."]}